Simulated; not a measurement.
{"formula": "TbNiSb", "space_group": "F-43m", "property": "surface energy and band edges", "of": {"face": "(1 0 0)", "termination": "half a plane of Ni, with TbSb at 1.58 Å beneath it as cut"}, "method": {"name": "r²SCAN on a slab, with HSE06 for the band edges that are marked so", "program": "our DFT code", "known_error": "In our tests on ten faces, ionisation energies were on average 0.4 eV off in HSE06 and 0.8 in r²SCAN, and up to 1.1 and 1.7 too low (MgO), and seven faces' affinities 0.3 and 0.4 eV off on average, and up to 0.9 and 1.2; the surface energy is untested."}, "notes": ["The slab has no spin, so any moment that Ni would take up at the face is left out.", "The band edges given are the crystal's own.", "The surface stress is rough: in our test on one face of a metal, it went from 0.8 to 1.9 N/m with the mesh and the thickness.", "The cut leaves half of one plane on each side, and a face that ends in a whole plane can have very different values.", "The cut breaks 10.0 Ni–Sb (2.74 Å), 10.0 Tb–Ni (2.74 Å) and 10.0 Tb–Sb (3.17 Å) bonds per nm², for the two new faces together.", "The band edges leave out the 4f levels of Tb, which may really lie in the gap and set the ionisation energy or the affinity.", "The slab is bare and stoichiometric. A learned potential (PET-OMat) chose its cut and starting positions, from which r²SCAN relaxed it, with its middle held. A reconstruction may have been missed.", "The values leave out spin–orbit coupling.", "The remaining notes are on the crystal's structure and ground state.", "Tb is calculated as trivalent, with its 4f electrons held in the core, so their moment and levels are left out. Its PAW file is pslibrary's, regenerated with an added f projector that was set by agreement with VASP.", "The ground state's values with spin–orbit coupling are our DFT code's without it, plus the changes that VASP finds in r²SCAN, since our DFT code can't add it with our PAW files that hold 4f electrons in the core."], "caution": "Some of these results are doubtful; see the notes after them.", "structure": {"cell": {"a": 6.333}, "sites": [["Tb", "4a", 0, 0, 0], ["Ni", "4c", 0.25, 0.25, 0.25], ["Sb", "4b", 0.5, 0.5, 0.5]], "relaxed_in": "r²SCAN", "starting_structure": "a measured one from the Crystallography Open Database", "slab": {"atoms": 42, "thickness_A": 22.2, "surface_cell": {"a": 6.33, "b": 6.33, "gamma": 90.0}}}, "values": {"surface_energy_J_per_m2": 1.3, "ionisation_energy_eV": 3.76, "electron_affinity_eV": 3.33, "ionisation_energy_hse06_eV": 3.76, "electron_affinity_hse06_eV": 3.3, "work_function_eV": 3.36, "gap_at_face_eV": 0.0, "tensile_surface_stress_averaged_over_directions_N_per_m": 0.0, "outer_atoms_move_out_from_slab_middle_A": {"Ni": -0.49}}, "ground_state": {"method": "r²SCAN", "program": "our DFT code", "energy_above_hull_meV_per_atom": 0, "magnetic_order_without_4f_moments": "none"}, "notes_on_the_results": {"notes": ["The face has states of its own at the Fermi level. Moments or a larger reconstruction could open a gap and lower the energy.", "HSE06 was run on a mesh that is coarse for a slab with no gap, so its band edges are less sure.", "Another cut of this face gives 1.32 J/m², as the mean of its two sides.", "The remaining notes are on the crystal's structure and ground state.", "Learned potentials relaxed some other structures of this formula and put them higher, and DFT didn't calculate them, so one may still be lower.", "Without spin–orbit coupling, a narrow gap in r²SCAN of a compound of Sb, Te, Hg or Tl can be too wide as well as too narrow."]}, "run_times": {"this_property": ["The learned potential PET-OMat, first guess at the structure, which DFT may not use (3 atoms): 10 s on 4 vCPUs (AMD EPYC).", "The learned potential PET-OMat, screening and relaxations of candidate slabs, 3 runs (at most 128 atoms): from 21 s (1 face) to 61 s (8 faces) on 16 vCPUs (Intel Xeon), summing to 1.8 min.", "Our DFT code, r²SCAN relaxation in a fixed cell, 10 runs (cell with vacuum): from 13 s (15 atoms, 25 k-points, 5 steps) to 49 s (42 atoms, 36 k-points, 2 steps) on 16 vCPUs (AMD EPYC), summing to 4.8 min.", "Our DFT code, r²SCAN relaxation in a fixed cell (12 atoms, 25 k-points, cell with vacuum, 4 steps): 22 s on 4 vCPUs (Intel Xeon).", "Our DFT code, r²SCAN single point, 14 runs: from 11 s (3 atoms, 490 k-points) to 1.7 min (6 atoms, 1,701 k-points) on 4 vCPUs (Intel Xeon), summing to 11 min.", "Our DFT code, r²SCAN single point, 8 runs (cell with vacuum): from 30 s (18 atoms, 169 k-points) to 85 s (42 atoms, 81 k-points) on 16 vCPUs, summing to 6.7 min.", "Our DFT code, r²SCAN single point with band energies, 3 runs (cell with vacuum): from 57 s (30 atoms, 35 k-points, bands at 26 k-points) to 1.7 min (42 atoms, 81 k-points, bands at 16 k-points) on 16 vCPUs (AMD EPYC), summing to 3.7 min.", "Our DFT code, r²SCAN single point with band energies, 2 runs (3 atoms, bands at 1 k-point): 5 s (6×6×6 k-mesh) and 5 s (7×7×7 k-mesh) on 4 vCPUs (Intel Xeon).", "Our DFT code, HSE06 single point with band energies (3 atoms, 6×6×6 k-mesh, bands at 1 k-point): 18 s on 16 vCPUs (AMD EPYC).", "Our DFT code, HSE06 single point, 4 runs (cell with vacuum): from 3.0 min (12 atoms, 25 k-points) to 88 min (30 atoms, 16 k-points) on 16 vCPUs, summing to 1.8 h.", "Together these used 35 vCPU-hours.", "These runs were for 4 cuts of its faces together."]}}